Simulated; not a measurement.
{"formula": "GeNF", "space_group": "Cmc2_1", "property": "refractive index and optical absorption", "method": {"name": "r²SCAN+rVV10 by independent particles, moved to HSE06's gap, without excitons, local fields, phonons or spin–orbit coupling", "program": "dft", "known_error": "In our tests on 54 crystals with direct gaps over 1.2 eV, it missed the refractive index measured below the gap by 3% on average, while Abbe numbers were about a quarter too high, and absorption near the edge was often only half the measured."}, "notes": ["Local fields would lower the index and the absorption most for light polarised perpendicular to its layers. In our tests on four layered semiconductors, that index less the one within the layers was 0.2 to 0.6 too high, so a large birefringence may be half the real one, and a small one many times too small or of the wrong sign.", "The onsets rest on HSE06's gap, which is too narrow in such halides, and leave out excitons, which lower a real edge and so take back part of that error. In our tests on five, that gap lay from 1.5 eV under the measured edge of absorption to 0.3 above it.", "The remaining notes are on the crystal's structure and ground state.", "The gap in r²SCAN+rVV10 is typically 20 to 30% too narrow, by our tests."], "values": {"refractive_index_at_long_wavelengths": 1.8, "electronic_permittivity": 3.23, "refractive_index_at_589_nm": 1.82, "refractive_index_at_589_nm_by_polarisation": {"along a": 1.89, "along b": 1.7, "along c": 1.87}, "birefringence_at_long_wavelengths": 0.182, "birefringence_at_589_nm": 0.193, "abbe_number": 44, "onset_of_direct_absorption_at_1_per_μm_eV": 4.66, "onset_above_band_gap_eV": 0.18, "onset_of_direct_absorption_at_10_per_μm_eV": 6.21, "direct_absorption_at_589_nm_per_μm": 0, "efficiency_of_an_ideal_solar_cell_0.5_μm_thick_by_direct_absorption_percent": 0.0}, "structure": {"cell": {"a": 3.056, "b": 9.644, "c": 5.148}, "sites": [["Ge", "4a", 0, 0.1917, 0], ["N", "4a", 0, 0.2692, 0.3258], ["F", "4a", 0, 0.0159, 0.0668]], "relaxed_in": "r²SCAN+rVV10", "starting_structure": "a calculated one from the Alexandria database"}, "ground_state": {"method": "r²SCAN+rVV10", "program": "dft", "energy_above_hull_meV_per_atom": 15, "magnetic_order": "none"}, "notes_on_the_results": {"notes": ["Every transition is moved up by 1.12 eV, which makes the least direct gap 4.61 eV, as in HSE06. The band gap in HSE06 is 4.48 eV, and without phonons nothing is absorbed between the two.", "The transition across r²SCAN+rVV10's least direct gap, at Γ, is allowed: its Kane energy 2|p|²/m is 1.8 eV, as a mean over polarisations (0.00 along a, 0.00 along b and 5.4 along c).", "Some polarisation reaches 1 per μm at 4.61 eV, and at 5.52 eV all of them do, a spread of 0.91 eV. By axis, it is first reached at 5.52 eV along a, 5.47 eV along b and 4.61 eV along c.", "Up to 12 eV, the mean ε₂, smoothed, has peaks of 4.7 at 9.2 eV, 5.1 at 10.1 eV and 4.0 at 10.9 eV."]}, "run_times": {"this_property": ["HSE06 single point with band energies (6 atoms, 72 k-points, bands at 2 k-points): 12 s on 16 vCPUs (AMD EPYC).", "r²SCAN+rVV10 single point with independent-particle optics, 2 runs (6 atoms, 216 k-points): 9 s (1 k-point for the optics, 10 empty bands) and 80 s (18 empty bands) on 4 vCPUs (AMD EPYC).", "Together these used 9.1 vCPU-minutes."]}}